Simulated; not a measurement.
{"material": "amorphous Si₆₀P₂₆La₁₄ oxide", "family": "silicate glasses and oxynitrides", "design": {"base": "Si", "second": "La", "second_percent": 14, "third": "P", "third_percent": 26, "fourth": null, "fourth_percent": 0, "nitrogen": 0}, "nominal_atomic_percent": {"La": 4.58, "O": 67.32, "P": 8.5, "Si": 19.61}, "method": "One cell of this glass, which learned potentials quenched from the melt and DFT then relaxed. One cell's values scatter about the glass's. Springs kept the hot anions from pairing. So fast a quench leaves more disorder than a real glass has, and the composition may really crystallise or unmix. VASP then calculated the cells in r²SCAN+rVV10 at one k-point, without spin. A cell counts as relaxed if no force is over 0.15 eV/Å. A learned potential proposes how the ions follow a strain or a field, and directions in which it slides are pinned. That can leave one cell's modulus a fifth too high. The moduli are Voigt's averages, an upper bound. Neighbours are counted within 1.32 times the cation's usual distance to its three nearest anions, and their means are over the cations. The mean bond length averages each kind of bond's median. The formation energy is from the elements' crystals and molecules, whose runs had their own cutoff and k-meshes, with no correction. The electrons' responses are plain r²SCAN's. The spectrum is of independent electrons on a finer mesh, with the empty bands raised by HSE06's shift. Tauc's line is fitted where α is 30,000 to 200,000 per cm, and no gap is given where it ends well below the cells' lowest transitions. The index is at 633 nm, from ε∞ in a finite field, with that spectrum's dispersion.", "check_against_measurements": {"summary": "Against measurements on dense films and bulk glasses of oxides and oxynitrides, this method's mean error, and its root-mean-square error in a change, were: density 1% low and 5% (45 cases); Young's modulus 18% low and 21% (29 cases); index 1% high and 3% (34 cases); dielectric constant κ 3% low and 37% (76 cases); Tauc gap 13% low and 23% (31 cases, and 1 with no value). Over amorphous materials of all sorts, they were 1% high and 2% for 50 bond lengths, and 1% high and 13% for 53 coordination numbers. No formation energy or thermal conductivity was compared.", "properties": {"density": {"bar": "met", "least_change_taken_as_resolved": "12%"}, "Young's modulus": {"bar": "missed, with an error in a change of 21% (23% among films), against a bar of 11% and 64% for predicting no change", "least_change_taken_as_resolved": "26%"}, "refractive index": {"bar": "missed, with an error in a change of 4.1% among films, against a bar of 3.5% and 19% for predicting no change", "least_change_taken_as_resolved": "7%"}, "dielectric constant κ": {"bar": "missed, with an error in a change of 37% (45% among films), against a bar of 15% and 90% for predicting no change", "least_change_taken_as_resolved": "57%"}, "Tauc gap": {"bar": "missed, with an error in a change of 23%, against a bar of 9% and 39% for predicting no change", "least_change_taken_as_resolved": "26%"}, "mean bond length": {"bar": "missed, with an error in a change of 2.7% among films, against a bar of 2% and 22% for predicting no change", "least_change_taken_as_resolved": "4%"}, "mean coordination number": {"bar": "missed, with an error in a change of 13% (15% among films), against a bar of 10% and 69% for predicting no change", "least_change_taken_as_resolved": "17%"}}}, "atoms_in_the_cell": {"La": 5, "O": 68, "P": 9, "Si": 19}, "density_g_per_cm3": 2.683, "youngs_modulus_gpa": 41.053, "mean_coordination": 4.242, "mean_bond_length_angstrom": 1.765, "formation_energy_ev_per_atom": -2.918, "bulk_modulus_gpa": 23.21, "shear_modulus_gpa": 17.031, "failures": [], "structure_from_the_learned_potential": {"cubic_cell_side_angstrom": 11.641, "positions_angstrom": {"La": [[0.234, 0.274, 2.799], [5.285, 3.198, 6.413], [11.213, 9.766, 11.295], [6.551, 5.458, 10.041], [0.705, 4.873, 7.612]], "O": [[2.386, 5.994, 8.97], [0.034, 5.961, 11.08], [7.13, 6.952, 0.228], [8.291, 10.702, 9.815], [4.223, 10.236, 3.087], [11.415, 11.155, 9.244], [11.193, 4.353, 5.674], [3.485, 8.192, 4.316], [4.27, 9.798, 9.036], [9.249, 8.426, 0.145], [2.741, 1.283, 10.766], [7.28, 7.029, 6.304], [2.503, 11.368, 7.979], [11.409, 9.572, 7.235], [4.672, 6.848, 6.329], [9.598, 11.255, 7.497], [6.067, 9.715, 10.881], [3.269, 8.275, 1.917], [5.634, 9.119, 5.588], [1.759, 9.82, 3.307], [8.661, 4.118, 5.22], [3.267, 9.145, 6.727], [4.008, 8.05, 11.078], [6.864, 11.309, 4.976], [10.931, 2.078, 1.853], [1.324, 2.038, 4.024], [1.175, 11.35, 0.63], [3.276, 3.981, 7.883], [6.584, 2.224, 4.794], [5.391, 1.988, 8.479], [4.403, 4.807, 10.074], [9.185, 6.345, 1.525], [5.698, 0.705, 2.819], [11.028, 8.319, 9.4], [2.129, 3.837, 10.109], [4.854, 11.238, 6.837], [7.144, 3.05, 9.989], [0.213, 6.548, 1.956], [9.072, 6.121, 10.673], [10.593, 4.707, 9.015], [9.763, 6.371, 5.62], [0.301, 2.208, 11.041], [10.127, 3.925, 11.615], [2.396, 1.743, 6.276], [7.731, 1.171, 8.399], [1.267, 1.996, 8.606], [3.49, 3.279, 4.727], [3.28, 0.714, 1.697], [7.208, 10.344, 7.396], [0.227, 0.319, 6.881], [3.668, 10.598, 11.468], [8.418, 9.697, 2.878], [9.454, 8.048, 7.532], [6.331, 0.676, 10.41], [10.228, 7.989, 3.303], [3.484, 0.787, 4.303], [2.436, 6.212, 0.584], [10.241, 5.238, 3.55], [10.493, 10.339, 4.185], [6.185, 4.964, 7.491], [8.245, 0.689, 3.037], [10.112, 11.049, 1.453], [0.848, 4.112, 1.136], [8.765, 8.772, 5.131], [1.424, 8.594, 0.01], [6.094, 7.226, 8.676], [0.188, 7.147, 7.26], [7.596, 11.139, 0.764]], "P": [[3.076, 9.159, 3.151], [10.976, 8.157, 7.935], [6.601, 1.819, 9.346], [3.164, 4.724, 9.227], [11.083, 10.992, 7.809], [8.619, 7.074, 0.249], [9.528, 9.255, 3.871], [9.902, 4.871, 5.063], [2.629, 2.06, 4.73]], "Si": [[2.67, 0.135, 0.281], [11.32, 3.038, 0.678], [8.621, 11.129, 2.002], [7.087, 10.94, 10.918], [4.19, 0.234, 2.927], [1.635, 2.296, 10.181], [0.926, 5.675, 0.761], [8.173, 11.252, 8.291], [6.889, 0.942, 3.937], [10.395, 6.518, 2.598], [6.164, 10.528, 6.161], [2.723, 7.802, 0.41], [6.031, 6.55, 7.242], [1.644, 0.958, 7.455], [4.494, 9.513, 10.6], [8.768, 7.493, 6.154], [3.731, 10.386, 7.664], [4.252, 8.291, 5.76], [10.404, 5.112, 10.531]]}}, "structure_relaxed_by_dft": {"cubic_cell_side_angstrom": 11.711, "positions_angstrom": {"La": [[0.21, 0.266, 2.804], [5.305, 3.203, 6.433], [11.28, 9.834, 11.361], [6.616, 5.478, 10.054], [0.74, 4.946, 7.658]], "O": [[2.435, 6.026, 9.042], [0.053, 6.002, 11.154], [7.21, 6.971, 0.173], [8.306, 10.756, 9.869], [4.24, 10.286, 3.086], [11.483, 11.212, 9.319], [11.345, 4.519, 5.672], [3.481, 8.286, 4.357], [4.296, 9.834, 9.122], [9.321, 8.458, 0.129], [2.761, 1.309, 10.865], [7.307, 7.112, 6.356], [2.524, 11.395, 8.066], [11.452, 9.644, 7.3], [4.698, 6.914, 6.341], [9.662, 11.341, 7.587], [6.073, 9.807, 10.985], [3.242, 8.329, 1.961], [5.658, 9.2, 5.6], [1.775, 9.917, 3.334], [8.836, 4.078, 5.3], [3.311, 9.201, 6.787], [4.009, 8.125, 11.19], [6.882, 11.41, 5.03], [11.033, 2.086, 1.825], [1.327, 1.955, 4.108], [1.172, 11.433, 0.635], [3.297, 4.022, 7.913], [6.603, 2.25, 4.799], [5.409, 1.985, 8.512], [4.469, 4.818, 10.078], [9.254, 6.38, 1.493], [5.721, 0.688, 2.85], [11.045, 8.397, 9.452], [2.198, 3.856, 10.156], [4.903, 11.283, 6.929], [7.176, 3.057, 9.986], [0.197, 6.575, 1.974], [9.165, 6.157, 10.713], [10.712, 4.736, 9.074], [9.774, 6.415, 5.65], [0.325, 2.272, 11.075], [10.216, 3.966, 11.68], [2.438, 1.657, 6.328], [7.736, 1.145, 8.427], [1.331, 1.983, 8.67], [3.48, 3.228, 4.786], [3.295, 0.71, 1.722], [7.281, 10.379, 7.412], [0.237, 0.311, 6.97], [3.664, 10.676, 11.541], [8.453, 9.758, 2.887], [9.5, 8.117, 7.556], [6.372, 0.692, 10.459], [10.244, 8.037, 3.289], [3.511, 0.749, 4.336], [2.44, 6.268, 0.617], [10.252, 5.308, 3.575], [10.539, 10.374, 4.18], [6.208, 4.996, 7.472], [8.27, 0.672, 3.057], [10.151, 11.104, 1.459], [0.864, 4.146, 1.131], [8.806, 8.816, 5.132], [1.412, 8.648, 0.041], [6.11, 7.238, 8.713], [0.157, 7.212, 7.33], [7.641, 11.222, 0.756]], "P": [[3.08, 9.231, 3.178], [11.012, 8.227, 7.987], [6.625, 1.815, 9.37], [3.208, 4.749, 9.267], [11.143, 11.06, 7.887], [8.696, 7.105, 0.214], [9.561, 9.303, 3.874], [10.001, 4.929, 5.098], [2.642, 1.996, 4.79]], "Si": [[2.677, 0.147, 0.299], [11.411, 3.068, 0.662], [8.653, 11.193, 2.007], [7.112, 11.018, 10.983], [4.211, 0.218, 2.946], [1.676, 2.324, 10.239], [0.933, 5.718, 0.778], [8.21, 11.3, 8.338], [6.916, 0.95, 3.962], [10.436, 6.564, 2.597], [6.204, 10.593, 6.205], [2.719, 7.863, 0.443], [6.048, 6.589, 7.259], [1.677, 0.922, 7.531], [4.502, 9.581, 10.694], [8.801, 7.555, 6.183], [3.77, 10.429, 7.746], [4.28, 8.367, 5.787], [10.499, 5.149, 10.589]]}}, "run_times": ["melt and quench on the learned potential PET-MAD-S 1.6 (with VASP's single points, to correct its pressure), 6 runs (98 to 104 atoms): 5,772 to 11,095 s each on 4 vCPUs (AMD EPYC).", "r²SCAN+rVV10 relaxation in VASP, 6 runs (98 to 104 atoms): 341 to 1,230 s each on 16 vCPUs (AMD EPYC, Intel Xeon).", "r²SCAN response to a field in VASP, 4 runs (98 to 104 atoms): 1,299 to 3,366 s each on 16 vCPUs (AMD EPYC, Intel Xeon).", "r²SCAN response to a field in VASP (again, by damped steps, as the Born charges had missed their sum rule), 3 runs (98 to 104 atoms): 1,577 to 2,624 s each on 16 vCPUs (AMD EPYC, Intel Xeon).", "r²SCAN+rVV10 force constants in VASP, 4 runs (98 to 104 atoms): 582 to 738 s each on 16 vCPUs (AMD EPYC, Intel Xeon).", "r²SCAN+rVV10 elastic constants in VASP, 6 runs (98 to 104 atoms): 847 to 2,124 s each on 16 vCPUs (AMD EPYC, Intel Xeon).", "HSE06 levels in VASP, 4 runs (98 to 104 atoms): 146 to 261 s each on 16 vCPUs (AMD EPYC, Intel Xeon).", "r²SCAN optical spectrum in VASP, 4 runs (98 to 104 atoms): 507 to 1,282 s each on 16 vCPUs (AMD EPYC, Intel Xeon)."]}